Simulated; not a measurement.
{"step": "O–H → bare O + H in a nearby bond", "site": "a dangling bond on O, backed by one Si", "place": "0.7 Å into the amorphous SiO₂ from interface 2, Si(111) under SiO₂", "stack": "SiO₂ on Si(111) (model 2)", "model": "The clean cell has 271 atoms and is 11.5 × 13.3 Å in the plane. It repeats 19 Å of Si and 11 Å of amorphous SiO₂, with no vacuum. In the plane the Si has r²SCAN's lattice constant (a = 5.444 Å). The film is one small, fully bonded network of about 2.3 g/cm³, which stands in for the glass. The channel's atoms with one, two and three bonds to O number 7, 0 and 4 at interface 1, and 10, 0 and 1 at interface 2. The cell is one of 48 networks that were annealed by switching bonds under a model of springs, with four H atoms on chosen sorts of site. The learned potential PET-MAD relaxed the lowest, and r²SCAN chose among eight for a low energy, a clean gap, a small field in the channel and a usual density. The cell was aged until 47 anneals and pushes with PET-MAD proposed nothing that r²SCAN put 0.01 eV lower. r²SCAN then relaxed its atoms and its period. A real interface has many local structures, and this is only one.", "method": "Plane-wave PAW DFT in our DFT code, with waves that fade out about a cutoff of 510 eV and end at 561, the one k-point (¼, ¼, ¼) and 0.01 eV of Gaussian smearing. A model of springs sketched routes for this step, with its possible partners and the sides from which they meet. A learned potential followed those, and proposed 3 routes. The meta-GGA r²SCAN took a single point at each one's top, and relaxed the ends of each, with all atoms free in a fixed lattice. It ran a climbing-image nudged elastic band of five inner images on 3 of them, and the one with about the lowest top is given, with a preference for the named bonds and for low ends. The screened hybrid HSE06 then relaxed that route's ends and band again. The values in the double range-separated hybrid HISS are single points on HSE06's structures. The values in the GGA RPBE are single points on r²SCAN's structures. The periodic images of each stage's fitted dipole are removed by this study's own model of layered dielectrics. Every functional's start, top and end were solved with a search for lower electronic states. This is one step at one site of one model, and another mechanism can be lower. The energies have no vibrations, tunnelling or temperature.", "known_errors": "Against 10 measured activation energies of H₂'s reaction with dangling bonds and of the H's loss, with zero-point terms, HSE06 was 0.35 eV off on average (16% of their size). That missed our marks, but beat predicting no change between like cases. The others' mean misses were: HISS 0.36 eV (17%), r²SCAN 0.39 eV (18%). At the Si and Ge of a channel, its barriers counted from H₂ in the gas were on average 0.33 eV too low (21%), and its energies to free an H atom 0.48 eV too high (18%). Some of the measured barriers count from H₂ dissolved in the oxide, which could move that first error by 0.1 eV (6%) either way. Those are all in Si, SiGe, SiC or SiO₂, and no other material's, passivant's or step's energy was checked. In 162 cases drawn at random, a wider search from another seed found a top over 0.1 eV lower in r²SCAN for 11, by up to 1.05 eV (65% of its barrier). In 124 cases, VASP's r²SCAN barrier on the same structures differed by 0.01 eV on average (0.9%).", "conventions": "The reaction energy is the end's less the start's. Each is this route's own local minimum, with the reactants or the products side by side, and their lowest form can lie well under it. Atoms keep their numbers in the clean stack, but for added ones and the site's own H, which follow those, and z runs across the layers. Each near atom is given in one periodic image, so a bond may cross the cell's edge. An IAO charge is an atom's charge in our DFT code's intrinsic atomic orbitals.", "bonds_in_HSE06": {"broken": ["Si6–Si21", "O149–H272"], "formed": ["Si6–H272", "Si21–H272"]}, "barrier_eV": {"HSE06": 2.93, "HISS": 3.16, "r²SCAN": 2.73, "RPBE": 2.62}, "reverse_barrier_eV": {"HSE06": 0.74, "HISS": 0.86, "r²SCAN": 0.75, "RPBE": 0.66}, "reaction_energy_eV": {"HSE06": 2.2, "HISS": 2.29, "r²SCAN": 1.98, "RPBE": 1.96}, "agreement_of_the_functionals": {"spread_of_the_barrier": "0.54 eV, or 18% of HSE06's barrier", "all_give_the_reaction_energy_one_sign": true}, "paths": {"HSE06": {"distance_along_it_angstrom": [0.0, 0.39, 1.06, 1.67, 2.19, 2.94, 3.54], "uncorrected_energy_eV": [0.0, 0.03, 0.31, 1.35, 2.94, 2.3, 2.2], "lengths_angstrom": {"Si6–Si21": [2.36, 2.35, 2.37, 2.55, 2.73, 3.12, 3.25], "Si6–H272": [2.24, 2.23, 2.11, 1.77, 1.65, 1.73, 1.75], "Si21–H272": [3.35, 3.17, 2.68, 2.13, 1.73, 1.53, 1.52], "O149–H272": [0.96, 0.97, 0.96, 0.99, 1.55, 2.33, 2.63]}}, "r²SCAN": {"distance_along_it_angstrom": [0.0, 0.55, 1.08, 1.63, 2.21, 2.94, 3.53], "uncorrected_energy_eV": [0.0, 0.05, 0.29, 1.12, 2.73, 2.1, 1.99], "lengths_angstrom": {"Si6–Si21": [2.36, 2.35, 2.36, 2.51, 2.7, 3.09, 3.25], "Si6–H272": [2.25, 2.22, 2.11, 1.81, 1.65, 1.72, 1.73], "Si21–H272": [3.37, 3.1, 2.7, 2.2, 1.74, 1.54, 1.53], "O149–H272": [0.97, 0.97, 0.97, 0.99, 1.57, 2.33, 2.63]}}}, "hydrogen's_vibrations_in_r²SCAN": {"moving_atoms_with_all_others_held": ["H272"], "harmonic_modes_per_cm": {"start": [383, 906, 3611], "top": ["980i", 572, 1582], "end": [465, 495, 2026]}, "zero_point_energy_to_add_eV": {"barrier": {"H": -0.17, "D": -0.12}, "reverse_barrier": {"H": -0.052, "D": -0.036}, "reaction_energy": {"H": -0.119, "D": -0.084}}}, "rates": {"about": "Estimates as (kT/h) exp(−barrier/kT), with any zero-point term above, and with no entropy or tunnelling. They are for atoms that already lie as at that end, so the supply of a reactant isn't in them. A barrier under 0.15 eV has none, nor has a path with no top between its ends, or an end that is held or that lies over a dip. The isotope ratio is from the harmonic partition functions of the modes above. An error of 0.1 eV is a factor of 18 at 125 °C, and of 6 at 400 °C.", "forward at 125 °C": {"log10_per_second": {"HSE06": -22.0, "HISS": -24.9, "r²SCAN": -19.5, "RPBE": -18.1}, "spread_in_decades": 6.8, "rate_over_that_with_D_for_every_moving_H": 4.7}, "forward at 400 °C": {"log10_per_second": {"HSE06": -7.5, "HISS": -9.2, "r²SCAN": -6.0, "RPBE": -5.2}, "spread_in_decades": 4.0, "rate_over_that_with_D_for_every_moving_H": 2.7}, "reverse at 125 °C": {"log10_per_second": {"HSE06": 4.2, "HISS": 2.7, "r²SCAN": 4.1, "RPBE": 5.2}, "spread_in_decades": 2.5, "rate_over_that_with_D_for_every_moving_H": 1.8}, "reverse at 400 °C": {"log10_per_second": {"HSE06": 8.0, "HISS": 7.1, "r²SCAN": 7.9, "RPBE": 8.6}, "spread_in_decades": 1.5, "rate_over_that_with_D_for_every_moving_H": 1.6}}, "electrons_in_HSE06": {"gap of Si, eV": 1.13, "start": {"iao_charges": {"H272": 0.4, "O149": -0.83, "Si6": 0.61, "Si21": -0.09}}, "top": {"iao_charges": {"H272": 0.16, "O149": -0.92, "Si6": 0.86, "Si21": -0.12}}, "end": {"iao_charges": {"H272": -0.15, "O149": -0.88, "Si6": 0.87, "Si21": 0.15}}}, "ends_in_HSE06": {"start": [{"atom": "H272", "bonds_angstrom": {"O149": 0.963}}, {"atom": "O149", "bonds_angstrom": {"H272": 0.963, "Si6": 1.647}, "bond_angles_degrees": [116.2]}, {"atom": "Si6", "bonds_angstrom": {"O149": 1.647, "Si13": 2.341, "Si21": 2.362, "Si14": 2.371}, "bond_angles_degrees": [107.0, 109.2, 109.4, 109.5, 110.4, 111.3]}, {"atom": "Si21", "bonds_angstrom": {"Si7": 2.335, "Si6": 2.362, "Si33": 2.377, "Si3": 2.396}, "bond_angles_degrees": [105.2, 106.8, 108.7, 109.5, 110.5, 115.5]}], "end": [{"atom": "H272", "bonds_angstrom": {"Si21": 1.523, "Si6": 1.746}, "bond_angles_degrees": [168.8]}, {"atom": "O149", "bonds_angstrom": {"Si6": 1.53}}, {"atom": "Si6", "bonds_angstrom": {"O149": 1.53, "H272": 1.746, "Si13": 2.339, "Si14": 2.357}, "bond_angles_degrees": [90.8, 98.7, 106.8, 113.5, 119.4, 119.9]}, {"atom": "Si21", "bonds_angstrom": {"H272": 1.523, "Si7": 2.314, "Si33": 2.364, "Si3": 2.367}, "bond_angles_degrees": [103.5, 103.7, 107.2, 109.9, 113.5, 117.5]}]}, "near_atoms_in_HSE06_angstrom": {"start": {"H272": [-0.63, -0.71, -1.4], "O149": [-0.08, -1.35, -0.94], "Si6": [-0.04, -1.24, 0.7], "Si21": [-0.01, 1.01, 1.41], "O248": [-1.13, 1.05, -2.21], "Si7": [-2.01, 2.05, 0.79], "Si3": [1.87, 2.3, 0.67], "Si13": [1.89, -2.35, 1.42], "Si156": [-2.16, 2.12, -1.52], "Si14": [-1.95, -2.32, 1.62], "O205": [1.86, 2.91, -0.89], "Si184": [-0.3, 0.99, -3.6], "O247": [1.15, 1.58, -3.23], "Si33": [-0.04, 0.98, 3.79], "H146": [-3.75, -1.3, -0.72], "Si15": [3.74, 0.96, 1.3], "O224": [-0.25, -0.49, -4.26], "O243": [1.33, -4.44, -0.96], "Si25": [1.88, -2.36, 3.79], "Si4": [1.72, -4.55, 0.63], "O218": [-2.21, -4.38, -0.7], "Si24": [-1.96, 4.29, 1.47], "O261": [1.4, -3.46, -3.4], "Si20": [1.89, 4.32, 1.84], "Si8": [-2.05, -4.55, 0.92], "Si177": [0.86, -4.66, -2.47], "O227": [-0.74, -4.72, -2.73]}, "top, those over 0.1 Å from the start": {"H272": [0.0, 0.0, 0.0], "O149": [-0.03, -1.23, -0.94], "Si6": [-0.03, -1.54, 0.6]}, "end, those over 0.1 Å from the start": {"H272": [0.11, -0.14, 0.96], "O149": [-0.16, -1.69, -1.15], "Si6": [-0.08, -1.77, 0.37], "Si21": [-0.02, 1.29, 1.48]}}, "other_routes_in_r²SCAN": ["Its top lies 0.03 eV over the given one's.", "Its top lies 0.03 eV over the given one's."], "run_times": ["r²SCAN relaxation in our DFT code (271 atoms): 91 s on 16 vCPUs (AMD EPYC).", "r²SCAN single point with a search for lower states in our DFT code, 4 runs (271 atoms): 135 to 372 s each on 16 vCPUs (AMD EPYC, Intel Xeon).", "sketches of the reaction's routes from a model of springs: 4 s on 2 vCPUs (AMD EPYC).", "searches for saddles and their ends with a learned potential, and not DFT (271 atoms): 24 s on one shared H100.", "r²SCAN single point in our DFT code, 3 runs (271 atoms): 45 to 98 s each on 16 vCPUs (AMD EPYC, Intel Xeon).", "r²SCAN relaxation of a reaction's end in our DFT code, 6 runs (271 atoms): 66 to 234 s each on 16 vCPUs (AMD EPYC, Intel Xeon).", "r²SCAN elastic band in our DFT code, 3 runs (271 atoms): 854 to 3,481 s each on 16 vCPUs (Intel Xeon).", "HSE06 relaxation in our DFT code (271 atoms): 445 s on 16 vCPUs (AMD EPYC).", "HSE06 single point with a search for lower states in our DFT code (271 atoms): 38 s on one H100.", "HSE06 relaxation of a reaction's end in our DFT code, 2 runs (271 atoms): 363 to 439 s each on 16 vCPUs (AMD EPYC 9755, Intel Xeon 6975P-C).", "HSE06 elastic band in our DFT code (271 atoms): 2,816 s on 32 vCPUs (Intel Xeon).", "HSE06 single point with a search for lower states in our DFT code, 3 runs (271 atoms): 1,119 to 2,019 s each on 32 vCPUs (Intel Xeon).", "HISS single point with a search for lower states in our DFT code, 3 runs (271 atoms): 721 to 1,299 s each on 32 vCPUs (AMD EPYC, Intel Xeon).", "HISS single point with a search for lower states in our DFT code (271 atoms): 48 s on one H200.", "RPBE single point with a search for lower states in our DFT code, 4 runs (271 atoms): 74 to 205 s each on 16 vCPUs (AMD EPYC, AMD EPYC 9755, Intel Xeon).", "r²SCAN displacements of hydrogen in our DFT code, 3 runs (271 atoms): 247 to 464 s each on 16 vCPUs (Intel Xeon, Intel Xeon 6975P-C)."]}